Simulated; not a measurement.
{"formula": "Sc0.125Y0.875VO4", "space_group": "I4_1/amd", "property": "random alloy", "of": {"alloy": "Sc1-xYxVO4", "x": 0.875}, "method": {"name": "r²SCAN on a special quasirandom cell of 96 atoms, at 0 K and without the entropy of mixing; the gap is HSE06's without spin–orbit coupling, self-consistent on one k-point, plus what a dense mesh adds in the end members, and with degenerate band edges averaged", "program": "The DFT code, and icet 4.0 for the arrangement"}, "notes": ["A point with no name holds a band edge of an end member, and in the alloy may lie on a valley's slope.", "In our tests two codes' mixing energies differed by up to 1.3 meV per atom, which here would be 0.07 eV in the interaction parameter.", "The cell holds only 2 Sc atoms, so it is a rough stand-in for a random alloy, above all for the bowing.", "The distances are means over each shared site's 8 nearest atoms.", "The formation energy is relative to hcp Sc (ferromagnetic in r²SCAN, unlike the real metal; the moments lower that metal by about 40 meV per Sc atom), hcp Y (ferromagnetic in r²SCAN, unlike the real metal; the moments lower that metal by about 40 meV per Y atom), bcc V and O₂ molecules.", "Coordinates of k are in the reciprocal axes of the conventional cell."], "caution": "Some of these results are doubtful; see the notes after them.", "structure": {"origin_choice": 2, "cell": {"a": 7.088, "c": 6.261}, "sites": [[{"Sc": 0.125, "Y": 0.875}, "4a", 0, 0.75, 0.125], ["V", "4b", 0, 0.25, 0.375], ["O", "16h", 0, 0.065, 0.2008]], "relaxed_in": "r²SCAN", "starting_structure": "one between the relaxed ScVO4 and YVO4, both begun in the structure of ScVO4, which is a measured one from the Crystallography Open Database"}, "values": {"band_gap_eV": 4.44, "band_gap_with_spin_orbit_eV": 4.44, "gap_type": null, "valence_top_at": "Γ", "conduction_bottom_at": "Γ", "gaps_to_the_conduction_edge_at_other_points_eV": {"near k = (0, 0, 0.19)": 4.58}, "bowing_at_this_x_eV": 0.13, "end_members_gaps_in_this_structure_eV": {"ScVO4": 4.16, "YVO4": 4.49}, "mixing_energy_meV_per_atom": 4.3, "interaction_parameter_eV_per_shared_site": 0.234, "formation_energy_eV_per_atom": -3.27, "density_g_per_cm3": 4.19, "volume_Å3_per_atom": 13.11, "volume_above_vegards_law_percent": 0.0, "mean_nearest_neighbour_distances_Å": {"Sc–O": 2.28, "Y–O": 2.36}}, "ground_state": {"method": "r²SCAN", "program": "dft", "energy_above_hull_meV_per_atom": 4}, "notes_on_the_results": {"notes": ["The direct and indirect gaps are too close to tell which is the smaller.", "The structure is the supercell's average, in ScVO4's symmetry, and the atoms lie up to 0.10 Å from its sites. A learned potential took the relaxation's first steps, and DFT finished it."], "on_the_method": {"known_error": "In our tests on 35 oxides of early transition metals to which it gave over 4 eV, HSE06's gap was always wider than the measured one, mostly an edge of absorption, by 1.0 eV on average."}}, "run_times": {"this_property": ["r²SCAN single point, 3 runs (12 atoms): from 6 s (4×4×4 k-mesh, spin-polarised) to 9 s (256 k-points) on 4 vCPUs, summing to 21 s.", "r²SCAN relaxation (12 atoms, 4×4×4 k-mesh, 6 steps): 10 s on 4 vCPUs (Intel Xeon Platinum 8259CL).", "r²SCAN single point with band energies, 2 runs (12 atoms, 4×4×4 k-mesh): 7 s (bands at 50 k-points) and 10 s (bands at 3 k-points) on 4 vCPUs.", "The learned potential PET-OMat, first guess at the structure, which DFT may not use (12 atoms): 8 s on 4 vCPUs (AMD EPYC).", "r²SCAN single point, 3 runs (12 atoms): from 5 s (4×4×4 k-mesh) to 10 s (4×4×4 k-mesh, spin-polarised) on 4 vCPUs (AMD EPYC), summing to 22 s.", "r²SCAN relaxation (12 atoms, 4×4×4 k-mesh, 6 steps): 11 s on 4 vCPUs (AMD EPYC).", "r²SCAN relaxation (96 atoms, 2×2×2 k-mesh, 4 steps): 36 s on 16 vCPUs (AMD EPYC).", "r²SCAN single point with band energies, 5 runs (12 atoms): from 3 s (2×2×2 k-mesh, bands at 2 k-points) to 7 s (4×4×4 k-mesh, bands at 60 k-points) on 4 vCPUs (AMD EPYC), summing to 25 s.", "r²SCAN single point with band energies (96 atoms, 1 k-point, bands at 5 k-points): 25 s on 16 vCPUs (AMD EPYC).", "The learned potential PET-MAD, relaxations of the shaken end members, with the choice of their supercell (96 atoms): 64 s on 4 vCPUs (AMD EPYC).", "HSE06 single point with band energies, 4 runs (12 atoms, bands at 2 k-points): from 9 s (32 k-points) to 14 s (2×2×2 k-mesh) on 16 vCPUs (AMD EPYC), summing to 46 s.", "icet and the learned potential PET-MAD, search for a special quasirandom structure, and its relaxation to start DFT from (96 atoms): 44 s on 4 vCPUs (AMD EPYC).", "r²SCAN+SOC single point with band energies, 2 runs (12 atoms, 2×2×2 k-mesh, bands at 2 k-points): 5 to 6 s each on 4 vCPUs (AMD EPYC).", "HSE06 single point with unfolded bands (96 atoms, 1 k-point, bands at 2 k-points): 13 min on 16 vCPUs (AMD EPYC).", "Together these used 4.2 vCPU-hours.", "Its runs, timed or not, include those on its pure end members."]}}